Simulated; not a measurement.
{"formula": "Sr2IrP", "space_group": "Amm2", "property": "optical response and colour of a metal", "method": {"name": "r²SCAN+rVV10", "program": "dft", "known_error": "In our tests on 21 metals, its reflectance near 633 nm missed the measured one by 4 percentage points in the median, but by 19 to 28 in copper, TiN and AuAl₂, and in an earlier test by 38 in VN."}, "notes": ["The spectrum is that of independent particles, without local fields or spin–orbit coupling. The free electrons' damping isn't calculated, but taken as 0.1 eV. The transitions between bands are smeared by 0.1 eV, and their lifetimes, which would smooth peaks and dips, are left out.", "A reflectance is a flat surface's at normal incidence, and the colour is that of its mirror reflection in daylight. They and ε are means over polarisations. The film is free-standing and has that mean ε, and the sunlight is AM1.5G. The sphere is far smaller than the wavelength, and a value for a range is a mean over photon energy. The dip is the lowest clear local minimum from 390 to 750 nm, and its place is only rough.", "The lowest plasmon is taken as the first energy at which ε₁ rises through zero with an ε₂ under 2, or under 5 if that zero is sharp. The strongest peak of energy loss can lie far higher."], "structure": {"cell": {"a": 4.4, "b": 4.693, "c": 9.983}, "sites": [["Sr", "2a", 0, 0, 0], ["Sr", "2b", 0.5, 0, 0.2981], ["Ir", "2a", 0, 0, 0.6879], ["P", "2b", 0.5, 0, 0.6125]], "relaxed_in": "r²SCAN+rVV10", "starting_structure": "a calculated one from the Alexandria database"}, "values": {"unscreened_plasma_energy_of_free_electrons_eV": 2.04, "least_unscreened_plasma_energy_over_polarisations_eV": 1.03, "polarisation_of_plasmon_and_onset": "along a", "lowest_plasmon_eV": 6.64, "interband_onset_eV": null, "reflectance_percent": {"450 nm": 44, "550 nm": 45, "633 nm": 40, "650 nm": 39}, "permittivity_at_633_nm": {"ε1": 9.5, "ε2": 11}, "dip_in_reflectance": {"wavelength_nm": 500, "reflectance_percent": 38}, "interband_ε2": {"0.5 eV": 25, "0.75 eV": 12, "1 eV": 8.1, "1.25 eV": 8.5, "1.5 eV": 9.6, "2 eV": 11, "3 eV": 10, "5 eV": 5.2}, "colour_CIELAB": {"L*": 71, "a*": 0, "b*": 0, "C*": 0}, "sunlight_absorbed_by_an_opaque_piece_percent": 59, "daylight_through_a_10_nm_film_percent": 34, "width_of_hyperbolic_range_eV": 0.0, "absorption_of_a_small_sphere_in_water_um2_per_um3": {"400 to 700 nm": 16, "700 to 1350 nm": 4.8}, "mean_interband_ε2_from_800_to_2500_nm": 11}, "ground_state": {"method": "r²SCAN+rVV10", "program": "dft", "energy_above_hull_meV_per_atom": 111, "magnetic_order": "none"}, "notes_on_the_results": {"notes": ["The free electrons' plasma energy is 2.04 eV (3.2 along a, 1.0 along b and 1.2 along c). The plasmon is given for light polarised along a, where the crystal conducts best. That polarisation's ε₁ first rises through zero at 1.24 eV, but with an ε₂ of 17 that is too damped to count as a plasmon. The lowest zero that is sharp, or has little loss, is the plasmon at 6.64 eV. By axis, the lowest plasmons are: 6.64 eV (a zero at 1.24 eV is too damped) along a, none under 8 eV (a zero at 0.22 eV is too damped) along b and none under 8 eV (a zero at 0.40 eV is too damped) along c.", "Up to 8 eV, the mean ε₂ of the transitions between bands has local peaks of 15 at 2.2 eV and 5.8 at 6.2 eV. For light polarised along a, the ε₂ of the transitions between bands is already over 1 at 0.3 eV, the lowest energy that is looked at, so no onset is given. A clear window, in which it stays under 1 just above the plasmon, is looked for only where the plasmon lies under 5 eV.", "At 633 nm, by axis, ε is 3.3 + 15i along a, 16 + 8.6i along b and 9.2 + 8.1i along c. Depending on the polarisation, it reflects 45% along a, 40% along b and 34% along c, a contrast of 12 points by the unrounded values.", "Between 0.5 and 5 eV, a small sphere of it in water absorbs with its most prominent peak at 3.40 eV, where its cross-section for each volume is 39 μm² per μm³ and ε is 0.07 + 5.6i for the polarisation that absorbs most. By 5 eV that cross-section has risen further, to 64. The sphere's plasmon needs ε₁ near −3.5 and a small ε₂.", "From 3.73 eV to 6.09 eV, ε₁ is negative for one polarisation and positive for another, and that is the widest of several such stretches. But to count as hyperbolic it has to be larger in size than ε₂ in both, and no such range is 0.05 eV wide. Within that stretch it comes nearest at 4.16 eV, where ε is −3.0 + 6.9i along a, 2.8 + 5.2i along b and 3.5 + 7.1i along c."]}, "run_times": {"this_property": ["r²SCAN+rVV10 single point with independent-particle optics (4 atoms, 640 k-points, 320-point k-mesh for the optics, 67 bands, k·p interpolation between the k-points): 76 s on 4 vCPUs (Intel Xeon)."]}}